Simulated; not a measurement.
{"material": "amorphous SiO₂/largely crystalline HfO₂ with an oxide layer of 50% In and 50% Na", "family": "dipole layers between amorphous silica and largely crystalline hafnia", "design": {"dopant": "Na", "codopant": "In", "share": 50}, "added_cations_1e14_per_cm2": {"In": 3.63, "Na": 3.63}, "method": "Learned potentials made this structure. NEP89 quenched the two films, and PET-MAD relaxed them, and then, with every mass set to 25 u, melted the middle of the stack at 5000 K, held it at 3200 K for 4.5 ps, cooled it to 1400 K in 9 ps and then to 100 K, and relaxed it. r²SCAN at 500 eV (PAW, Γ point, dipole correction) then relaxed it for up to 12 steps, towards 0.12 eV/Å. Atoms tagged 0 stayed where the potentials put them, and those tagged 2 moved as one body. The undoped stacks' and crystalline oxides' values were calculated beforehand in the DFT code, with the same PAW files. A threshold shift is the vacuum step of a blank, which is the same stack with a layer of HfO₂, less this stack's.", "check_against_measurements": "This method missed its check: for six elements, differences between mean shifts were 0.32 V off, where 0.25 was allowed and predicting no change gives 0.44. That supports a large change's direction, and not its size. The other quantities are unchecked. No measured shift was compared for In. No measured shift was compared for Na.", "limits": "There is no silicon channel, gate metal or fixed charge, and the layer was put at the interface by hand. The potentials have no explicit long-range electrostatics. PET-MAD's energies favour large dipoles more than r²SCAN's do, so it probably exaggerates differences between layers. The slab's free faces can set its gap. The melt's height is fixed by an assumed volume for each oxide, which the added thickness mostly repeats.", "note": "This is one small glass. Its step scatters from glass to glass by 0.6 to 1.2 V, depending on the layer, so only the mean of many is a prediction. A state's shares are as the DFT code divides it among the atoms, and another division would give other shares.", "zero_of_the_shifts": "The blank only adds HfO₂ to HfO₂, which should shift nothing, yet its vacuum step lies 0.26 ± 0.05 V from that of the stack with no layer, for an unknown cause. So the zero of these shifts is unsure by about that much, and those from the blank were mostly more negative than the measured ones.", "threshold_shift_of_all_cells_V": {"mean": -0.918, "standard_error": 0.085, "cells": 128, "mean_from_the_stack_with_no_layer": -0.653}, "r2SCAN": {"vacuum_step_hafnia_less_silica_eV": 0.555, "slab_gap_eV": 3.248, "highest_filled_state_shares": {"O": 0.95, "Si": 0.0, "Hf": 0.02, "In": 0.03, "Na": 0.0}, "lowest_empty_state_shares": {"O": 0.68, "Si": 0.2, "Hf": 0.02, "In": 0.07, "Na": 0.03}, "threshold_shift_V": -2.478, "largest_force_left_eV_per_angstrom": 0.115, "dopants": {"In": {"effective_coordination_number": 4.68, "oxygen_bond_angstrom": 2.122, "share_of_its_oxygens_on_Si": 0.24, "share_of_its_oxygens_on_Hf": 0.76}, "Na": {"effective_coordination_number": 4.3, "oxygen_bond_angstrom": 2.313, "share_of_its_oxygens_on_Si": 0.31, "share_of_its_oxygens_on_Hf": 0.69}}, "Si_O_Si_bridges": 46, "oxygens_on_one_Si": 4, "O_O_bonds": 0}, "structure_from_the_learned_potentials": {"cell_angstrom": [10.5, 10.5, 29.0], "elements": "O O O O O Si O Si O O O O Si O Si O Si O Si O O O O Si O Si Si Si O Si O O O Si O Si Si O Si Si O O Si O O Si O Si O O O O O O O Si Si O O O O Si O O O O O O Si O O Si O O O O Hf O Hf Hf Hf Hf O O O O O O O Hf O O O O O O Hf O Hf Hf O O O O O O Hf O O O O Hf O Hf O O O Hf O Hf O O O O Hf O O O O O Hf Hf Hf O O Hf Hf O O Hf O Hf Hf Hf O O O O In O Na In In O Na In Na O Na O", "tags": "1110100010101001100111111110100100011111110100100011001110100000010000101121112222212122212111212212111121221121212122222211221222121111121121121111111111111111", "positions_angstrom": [[4.319, 1.676, 10.662], [2.338, 7.593, 9.946], [4.798, 7.665, 10.654], [7.817, 4.798, 8.197], [0.533, 4.319, 12.154], [1.522, 1.25, 6.446], [5.402, 3.393, 7.94], [4.64, 0.647, 6.578], [6.657, 0.39, 12.941], [2.52, 8.545, 5.626], [4.181, 4.556, 9.985], [1.077, 5.396, 6.927], [4.637, 0.402, 9.719], [9.558, 6.74, 8.158], [8.636, 4.002, 7.041], [9.717, 0.843, 9.576], [3.295, 7.427, 11.279], [3.071, 0.876, 6.332], [10.462, 2.067, 8.8], [2.333, 8.062, 16.203], [2.554, 8.395, 12.367], [7.467, 6.846, 9.807], [4.303, 1.25, 13.379], [10.055, 5.587, 11.861], [10.204, 1.694, 12.017], [0.903, 8.434, 12.503], [5.778, 1.112, 14.13], [1.106, 8.886, 6.344], [8.878, 5.737, 12.893], [4.436, 5.568, 5.945], [0.708, 10.421, 5.884], [0.685, 2.939, 9.959], [4.964, 9.688, 5.944], [10.241, 6.297, 6.739], [1.336, 2.779, 5.841], [6.895, 9.903, 11.707], [4.547, 4.932, 11.519], [8.433, 10.149, 11.324], [3.824, 2.164, 12.141], [9.835, 0.375, 11.16], [3.371, 5.964, 11.963], [9.541, 5.3, 10.313], [2.011, 4.146, 6.473], [0.417, 9.662, 11.454], [1.316, 8.785, 7.97], [4.153, 4.334, 8.425], [2.223, 2.311, 12.088], [5.995, 3.208, 6.416], [0.04, 7.7, 5.961], [4.352, 5.691, 7.566], [0.356, 7.048, 11.769], [0.318, 8.522, 13.984], [7.597, 3.036, 6.31], [9.241, 5.176, 6.072], [3.212, 10.065, 9.68], [0.796, 2.847, 11.578], [6.335, 7.108, 10.992], [9.753, 3.099, 7.782], [6.851, 8.29, 11.974], [5.626, 4.54, 5.551], [3.855, 8.33, 7.865], [4.02, 8.399, 6.235], [4.667, 7.1, 5.499], [5.421, 1.825, 5.812], [1.115, 1.322, 7.991], [5.908, 10.188, 10.434], [2.792, 3.655, 7.826], [5.012, 0.698, 8.162], [2.661, 8.774, 8.888], [3.067, 4.83, 5.431], [4.498, 3.619, 12.42], [8.626, 5.834, 9.127], [9.286, 5.493, 19.834], [7.355, 10.309, 17.879], [2.183, 2.001, 23.567], [8.05, 7.891, 14.997], [3.967, 9.574, 19.526], [7.501, 7.633, 17.817], [7.433, 8.399, 23.14], [2.181, 5.812, 22.045], [0.432, 8.4, 23.143], [0.433, 3.148, 23.143], [7.433, 6.926, 21.752], [9.158, 8.286, 19.691], [0.432, 9.65, 21.558], [2.109, 3.01, 19.534], [0.433, 1.677, 21.753], [5.684, 7.254, 23.567], [0.433, 4.4, 21.56], [5.627, 6.573, 17.795], [9.18, 9.693, 23.514], [6.003, 5.645, 11.629], [2.284, 8.347, 19.229], [9.22, 0.38, 19.757], [9.182, 2.001, 23.566], [5.47, 8.19, 19.332], [3.933, 8.398, 23.144], [7.432, 1.676, 21.752], [7.225, 9.131, 16.156], [5.682, 5.812, 22.045], [1.851, 3.023, 16.602], [2.163, 5.595, 19.923], [5.566, 5.404, 19.645], [3.676, 5.814, 17.773], [2.182, 7.252, 23.569], [7.467, 2.494, 17.801], [5.682, 0.563, 22.042], [9.182, 7.252, 23.568], [5.693, 0.192, 19.993], [9.077, 10.254, 16.12], [3.93, 4.398, 21.561], [0.358, 9.576, 19.396], [7.432, 9.649, 21.557], [2.029, 7.002, 17.804], [3.93, 9.648, 21.559], [3.833, 0.126, 17.835], [2.18, 9.694, 23.517], [2.182, 0.563, 22.043], [0.433, 6.927, 21.754], [9.182, 0.564, 22.041], [5.682, 2.003, 23.567], [5.682, 4.444, 23.519], [8.873, 5.393, 16.637], [6.056, 5.11, 16.593], [7.432, 3.148, 23.143], [3.933, 1.676, 21.754], [0.622, 5.493, 17.866], [3.932, 6.925, 21.756], [7.43, 4.399, 21.56], [2.179, 4.443, 23.52], [7.292, 9.213, 19.508], [9.183, 5.813, 22.044], [9.272, 6.715, 18.234], [4.133, 2.892, 18.109], [2.259, 0.344, 15.682], [0.147, 3.997, 16.335], [3.793, 4.385, 19.362], [9.182, 4.442, 23.516], [2.178, 0.311, 19.924], [9.015, 1.271, 17.629], [5.683, 9.694, 23.516], [0.531, 4.242, 19.528], [2.386, 1.652, 17.961], [3.932, 3.148, 23.144], [0.569, 5.336, 14.976], [5.718, 10.427, 15.272], [0.577, 0.391, 17.84], [6.22, 2.497, 14.768], [7.419, 3.666, 16.088], [0.147, 8.116, 17.669], [5.69, 1.353, 18.006], [9.503, 6.58, 14.682], [0.597, 9.639, 15.87], [9.285, 2.616, 15.857], [4.018, 3.935, 15.962], [3.814, 9.544, 15.954], [10.278, 8.221, 9.738], [5.32, 8.175, 16.523], [7.45, 3.881, 19.473], [10.105, 2.984, 18.341]]}, "structure_after_r2SCAN": {"cell_angstrom": [10.5, 10.5, 29.0], "elements": "O O O O O Si O Si O O O O Si O Si O Si O Si O O O O Si O Si Si Si O Si O O O Si O Si Si O Si Si O O Si O O Si O Si O O O O O O O Si Si O O O O Si O O O O O O Si O O Si O O O O Hf O Hf Hf Hf Hf O O O O O O O Hf O O O O O O Hf O Hf Hf O O O O O O Hf O O O O Hf O Hf O O O Hf O Hf O O O O Hf O O O O O Hf Hf Hf O O Hf Hf O O Hf O Hf Hf Hf O O O O In O Na In In O Na In Na O Na O", "tags": "1110100010101001100111111110100100011111110100100011001110100000010000101121112222212122212111212212111121221121212122222211221222121111121121121111111111111111", "positions_angstrom": [[4.214, 1.756, 10.54], [2.333, 7.591, 9.932], [4.758, 7.652, 10.695], [7.817, 4.798, 8.197], [0.439, 4.296, 12.165], [1.522, 1.25, 6.446], [5.402, 3.393, 7.94], [4.64, 0.647, 6.578], [6.642, 0.365, 12.962], [2.52, 8.545, 5.626], [4.173, 4.578, 9.975], [1.077, 5.396, 6.927], [4.592, 0.429, 9.71], [9.558, 6.74, 8.158], [8.636, 4.002, 7.041], [9.699, 0.836, 9.537], [3.241, 7.417, 11.298], [3.071, 0.876, 6.332], [10.462, 2.067, 8.8], [1.953, 7.988, 16.109], [2.456, 8.367, 12.371], [7.448, 6.813, 9.826], [4.204, 1.101, 13.161], [9.994, 5.573, 11.814], [10.117, 1.676, 11.987], [0.793, 8.394, 12.462], [5.596, 1.016, 14.054], [1.106, 8.886, 6.344], [8.726, 5.76, 12.719], [4.436, 5.568, 5.945], [0.708, 10.421, 5.884], [0.658, 2.937, 9.96], [4.964, 9.688, 5.944], [10.241, 6.297, 6.739], [1.336, 2.779, 5.841], [6.85, 9.904, 11.708], [4.494, 4.924, 11.528], [8.363, 10.163, 11.253], [3.732, 2.151, 12.054], [9.78, 0.358, 11.121], [3.302, 5.942, 11.954], [9.559, 5.239, 10.251], [2.011, 4.146, 6.473], [0.355, 9.638, 11.399], [1.316, 8.785, 7.97], [4.153, 4.334, 8.425], [2.139, 2.297, 12.063], [5.995, 3.208, 6.416], [0.04, 7.7, 5.961], [4.352, 5.691, 7.566], [0.316, 7.011, 11.677], [0.066, 8.458, 13.869], [7.597, 3.036, 6.31], [9.241, 5.176, 6.072], [3.182, 10.078, 9.66], [0.71, 2.833, 11.583], [6.308, 7.084, 11.017], [9.753, 3.099, 7.782], [6.818, 8.295, 11.955], [5.626, 4.54, 5.551], [3.855, 8.33, 7.865], [4.02, 8.399, 6.235], [4.667, 7.1, 5.499], [5.421, 1.825, 5.812], [1.115, 1.322, 7.991], [5.833, 10.228, 10.467], [2.792, 3.655, 7.826], [5.012, 0.698, 8.162], [2.661, 8.774, 8.888], [3.067, 4.83, 5.431], [4.412, 3.589, 12.389], [8.626, 5.834, 9.127], [8.846, 5.375, 19.68], [6.964, 10.195, 17.749], [1.743, 1.89, 23.428], [7.711, 7.79, 14.847], [3.533, 9.491, 19.386], [7.078, 7.524, 17.677], [6.993, 8.287, 23.001], [1.742, 5.701, 21.906], [-0.007, 8.288, 23.004], [-0.007, 3.037, 23.004], [6.993, 6.814, 21.613], [8.729, 8.188, 19.542], [-0.008, 9.539, 21.419], [1.7, 2.936, 19.421], [-0.006, 1.566, 21.614], [5.244, 7.142, 23.428], [-0.007, 4.289, 21.421], [5.187, 6.486, 17.641], [8.741, 9.581, 23.375], [5.949, 5.632, 11.66], [1.857, 8.257, 19.098], [8.845, 0.3, 19.585], [8.742, 1.89, 23.427], [5.015, 8.101, 19.146], [3.494, 8.287, 23.005], [6.992, 1.565, 21.613], [6.875, 9.008, 16.035], [5.242, 5.701, 21.906], [1.505, 2.909, 16.462], [1.719, 5.509, 19.781], [5.139, 5.328, 19.511], [3.252, 5.72, 17.634], [1.742, 7.141, 23.43], [7.107, 2.396, 17.682], [5.242, 0.452, 21.903], [8.743, 7.14, 23.429], [5.264, 0.083, 19.844], [8.708, 10.146, 15.995], [3.491, 4.287, 21.422], [-0.053, 9.47, 19.259], [6.992, 9.538, 21.418], [1.602, 6.91, 17.678], [3.491, 9.537, 21.42], [3.402, 0.041, 17.68], [1.74, 9.582, 23.378], [1.742, 0.452, 21.904], [-0.007, 6.815, 21.614], [8.743, 0.452, 21.902], [5.242, 1.891, 23.428], [5.242, 4.333, 23.38], [8.486, 5.302, 16.463], [5.667, 5.002, 16.495], [6.992, 3.037, 23.004], [3.493, 1.565, 21.615], [0.2, 5.387, 17.731], [3.492, 6.814, 21.617], [6.99, 4.288, 21.42], [1.74, 4.332, 23.381], [6.842, 9.101, 19.372], [8.743, 5.702, 21.905], [8.849, 6.615, 18.102], [3.757, 2.797, 18.038], [1.925, 0.222, 15.355], [-0.193, 3.88, 16.203], [3.374, 4.313, 19.25], [8.742, 4.33, 23.377], [1.754, 0.226, 19.782], [8.632, 1.16, 17.506], [5.243, 9.583, 23.377], [0.104, 4.154, 19.4], [1.994, 1.59, 17.89], [3.493, 3.037, 23.005], [0.262, 5.27, 14.888], [5.425, 10.323, 15.15], [0.229, 0.268, 17.667], [5.923, 2.426, 14.69], [7.087, 3.611, 15.998], [-0.272, 7.999, 17.536], [5.306, 1.255, 17.868], [9.196, 6.51, 14.604], [0.257, 9.586, 15.737], [8.931, 2.532, 15.698], [3.671, 3.847, 15.92], [3.448, 9.451, 15.799], [10.272, 8.235, 9.689], [4.936, 8.057, 16.318], [6.978, 3.819, 19.326], [9.761, 2.862, 18.173]]}, "run_times": ["melt and quench of 2 cells with the learned potential PET-MAD, 64 runs (160 atoms): 1,886 to 6,805 s each on 4 vCPUs (AMD EPYC, Intel Xeon).", "r²SCAN relaxation, 128 runs (160 atoms): 115 to 591 s each on 16 vCPUs (AMD EPYC, Intel Xeon).", "HSE06 single point, 4 runs (160 atoms): 429 to 851 s each on 16 vCPUs (AMD EPYC, Intel Xeon)."]}